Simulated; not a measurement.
{"series": "Cl between two crystals of NiAl(110)", "what_changes": "its amount", "about": "These values are gathered from the members' own records, and the series may have further members that aren't given here. A pair of members is compared in the methods that have both. The methods disagree on it if two put it in opposite orders, each by more than any stated margin, and it's otherwise too close to tell if one is within that margin. Signs are counted likewise. A percentage is null where the mean size is within the margin. Agreement between methods doesn't show that they're right.", "quantities": [{"quantity": "the specific resistance at 300 K, in fΩ m²", "methods_and_checks": ["Landauer transmission at zero bias between perfect leads, by plane-wave DFT, with every method on one structure. The value is 1/G − (1/G₁ + 1/G₂)/2, where G₁ and G₂ are the ballistic conductances of the two leads alone. A join with foreign atoms is in the lowest form that was found with the conductors' faces free to rearrange, and not as a process would leave it. Leads of one conductor are aligned or twinned, so their clean join has no ordinary grain boundary and little or no resistance, whereas two conductors' has its own. Its values can differ twofold between nearly tied forms, or between repeats. This method missed its lab check. On sharp joins of 27 pairs of elemental metals, the main method differed from the resistances measured in cold, mostly sputtered multilayers by a factor of 1.8 on average, with 16 too high, and several off by over threefold. A magnet counted by a quarter of the sum of its two spins' resistances. Without the 4 pairs that mix most in those samples the mean factor was 1.6. Where two pairs' measurements differ by over 75%, it ordered them rightly 83% of the time. Through a layer of h-BN it was many orders of magnitude under the one measurement, whose transferred sheet may not have been in clean contact. We found no usable measurement for a conducting liner, a residue or a compound's join."], "members": [{"member": "about 3 Cl atoms per nm²", "note": "It has 3.4 per nm². From the bottom up, the repeat's layers of atoms around the Cl are 5 Al + 5 Ni / 5 Al + 4 Ni / 4 Ni + 3 Al + 2 Cl / 5 Al + 5 Ni, with 2.0, 2.0 and 2.2 Å between their mean heights. The plane there that the fewest bonds between the leads' atoms cross has 69% as many as in the lower crystal, counting a bond as fading from 2.55 to 2.85 Å. Other forms, in r²SCAN: 0.819 (0.03 J/m² higher) and 0.811 (0.05 J/m² higher).", "r²SCAN": 0.957, "PBEsol": 0.925, "LAK": 0.991}, {"member": "about 7.5 Cl atoms per nm²", "note": "It has 6.9 per nm². From the bottom up, the repeat's layers of atoms around the Cl are 5 Al + 5 Ni / 4 Cl / 5 Al + 5 Ni / 5 Al + 5 Ni, with 3.6, 2.0 and 2.0 Å between their mean heights. One plane there is crossed by no bond of under 2.85 Å between the leads' atoms. Other forms, in r²SCAN: 21.1 (0.01 J/m² higher) and 21.7 (0.01 J/m² higher).", "r²SCAN": 26.1, "PBEsol": 21.2, "LAK": 28.7}, {"member": "about 12 Cl atoms per nm²", "note": "It has 12.1 per nm². From the bottom up, the repeat's layers of atoms around the Cl are 5 Al + 5 Ni / 5 Al + 5 Ni / 1 Al + 1 Cl / 1 Cl / 2 Cl / 1 Cl / 2 Cl + 1 Al / 6 Ni + 4 Al / 5 Al + 5 Ni, with 2.0, 2.0, 0.8, 0.8, 0.9, 0.8, 1.9 and 2.0 Å between their mean heights. One plane there is crossed by no bond of under 2.85 Å between the leads' atoms. Other forms, in r²SCAN: 81.3 (0.02 J/m² higher) and 79 (0.03 J/m² higher).", "r²SCAN": 71.4, "PBEsol": 53.7, "LAK": 83.6}], "agreement": {"margin": 0.02, "all methods": {"on_each_member's_sign": {"agree": 3, "disagree": 0}, "on_each_pair's_order": {"agree": 3, "disagree": 0}}, "PBEsol against r²SCAN": {"on_each_member's_sign": {"agree": 3, "disagree": 0}, "on_each_pair's_order": {"agree": 3, "disagree": 0}, "mean_difference": -7.54, "mean_absolute_difference_as_percent_of_the_mean_size": 23.0, "mean_absolute_difference_in_changes_between_members_as_percent_of_their_mean_size": 25.1}, "LAK against r²SCAN": {"on_each_member's_sign": {"agree": 3, "disagree": 0}, "on_each_pair's_order": {"agree": 3, "disagree": 0}, "mean_difference": 4.94, "mean_absolute_difference_as_percent_of_the_mean_size": 15.1, "mean_absolute_difference_in_changes_between_members_as_percent_of_their_mean_size": 17.3}}}, {"quantity": "the least work of separation that was found, with the foreign atoms free to take either face, in J/m²", "methods_and_checks": ["Plane-wave DFT, at 0 K, with the other methods as single points. A join with foreign atoms is in the lowest form that was found with the conductors' faces free to rearrange, and not as a process would leave it. Leads of one conductor are aligned or twinned, so their clean join has no ordinary grain boundary and little or no resistance, whereas two conductors' has its own. Its values can differ twofold between nearly tied forms, or between repeats. The work of separation is the least that was found for a cut at the join, with the foreign atoms free to take any place on either face, so a fast crack may need more. The leads' atoms only relax after each such move, though that can rebuild a face. None comes from or goes to the bulk on parting, so the faces keep any vacancies of the join. Works of adhesion missed our lab check, on 12 similar pairs, nearly all with Cu. Clean cells at 0 K differed from the measurements, most of which were made hot, by 99% of their size on average (10 too high)."], "members": [{"member": "about 3 Cl atoms per nm²", "note": "It has 3.4 per nm². From the bottom up, the repeat's layers of atoms around the Cl are 5 Al + 5 Ni / 5 Al + 4 Ni / 4 Ni + 3 Al + 2 Cl / 5 Al + 5 Ni, with 2.0, 2.0 and 2.2 Å between their mean heights. The plane there that the fewest bonds between the leads' atoms cross has 69% as many as in the lower crystal, counting a bond as fading from 2.55 to 2.85 Å.", "r²SCAN": 1.9, "PBEsol": 2.16, "RPBE": 1.39}, {"member": "about 7.5 Cl atoms per nm²", "note": "It has 6.9 per nm². From the bottom up, the repeat's layers of atoms around the Cl are 5 Al + 5 Ni / 4 Cl / 5 Al + 5 Ni / 5 Al + 5 Ni, with 3.6, 2.0 and 2.0 Å between their mean heights. One plane there is crossed by no bond of under 2.85 Å between the leads' atoms. A small or negative work, as in r²SCAN, PBEsol and RPBE, is unsure, since these methods have no long-range dispersion and only r²SCAN relaxed the gap. A negative one can mean that the rearranged halves lie lower, or that the faces repel at that gap in that method.", "r²SCAN": 0.07, "PBEsol": 0.06, "RPBE": -0.03}, {"member": "about 12 Cl atoms per nm²", "note": "It has 12.1 per nm². From the bottom up, the repeat's layers of atoms around the Cl are 5 Al + 5 Ni / 5 Al + 5 Ni / 1 Al + 1 Cl / 1 Cl / 2 Cl / 1 Cl / 2 Cl + 1 Al / 6 Ni + 4 Al / 5 Al + 5 Ni, with 2.0, 2.0, 0.8, 0.8, 0.9, 0.8, 1.9 and 2.0 Å between their mean heights. One plane there is crossed by no bond of under 2.85 Å between the leads' atoms. On parting, 1 Al of the leads moved by over 1 Å (up to 3.8), and the work includes whatever that rebuilding gains. A small or negative work, as in r²SCAN, PBEsol and RPBE, is unsure, since these methods have no long-range dispersion and only r²SCAN relaxed the gap. A negative one can mean that the rearranged halves lie lower, or that the faces repel at that gap in that method.", "r²SCAN": 0.04, "PBEsol": 0.0, "RPBE": -0.14}], "agreement": {"margin": 0.05, "all methods": {"on_each_member's_sign": {"agree": 1, "disagree": 0, "too_close_to_tell": 2}, "on_each_pair's_order": {"agree": 2, "disagree": 0, "too_close_to_tell": 1}}, "PBEsol against r²SCAN": {"on_each_member's_sign": {"agree": 2, "disagree": 0, "too_close_to_tell": 1}, "on_each_pair's_order": {"agree": 2, "disagree": 0, "too_close_to_tell": 1}, "mean_difference": 0.07, "mean_absolute_difference_as_percent_of_the_mean_size": 15.4, "mean_absolute_difference_in_changes_between_members_as_percent_of_their_mean_size": 16.1}, "RPBE against r²SCAN": {"on_each_member's_sign": {"agree": 1, "disagree": 0, "too_close_to_tell": 2}, "on_each_pair's_order": {"agree": 2, "disagree": 0, "too_close_to_tell": 1}, "mean_difference": -0.263, "mean_absolute_difference_as_percent_of_the_mean_size": 39.3, "mean_absolute_difference_in_changes_between_members_as_percent_of_their_mean_size": 22.0}}}]}